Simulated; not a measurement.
{"material": "GaN with Sr on 8.33% of the cation sites and Hf on 8.33% of the cation sites, stress-free", "series": ["GaN with 4 X on cation sites and 4 Hf on cation sites, in a cell of 48 formula units, stress-free: the element X changes", "GaN with 4 Sr on cation sites and 4 X on cation sites, in a cell of 48 formula units, stress-free: the element X changes", "GaN with n Sr on cation sites and n Hf on cation sites, in a cell of 48 formula units, stress-free: the number n changes"], "method": "Plane-wave PAW DFT in our DFT code, with static nuclei, in a neutral periodic cell of 48 formula units, Ga40Sr4Hf4N48. Structures were searched with the learned potential PET-MAD, which also proposed the steps, and relaxed on r²SCAN+rVV10's forces at the k-point (¼, ¼, ¼). Values in r²SCAN, PBEsol and LDA are each relaxed again in that functional, on its own lattice, and HSE06's are single points on the r²SCAN+rVV10 structures. Energies, gaps and charges are taken on four k-points that include Γ, after a search for lower electronic states, which also tries spin in the main method, and in the others if the gap is narrow. A gap is between the last filled and the first empty level there, a defect's included. The smooth cutoff is centred at 570 eV, or 510 eV in HSE06. The cell's size and c/a are free, and it keeps its hexagonal or cubic shape. The cations are in one fixed quasi-random arrangement. Coordinations are Hoppe's effective ones, with their weighted bond lengths. The layered structure is the wurtzite's own cell, relaxed with each column's mean buckling held at zero, so it needn't be a minimum. Rock salt and zinc blende have a quasi-random arrangement of their own. Two cells' levels are lined up by the mean electrostatic potential at their N atoms. There is no vibrational, surface or interface energy.", "known_errors": ["The checks against measurements give mean differences, for r²SCAN+rVV10 unless another method is named. Our marks were set beforehand. A value's is in brackets, and changes between compositions or stresses have to be within 50% of their size, with 80% going the right way.", "The lattice constant a, against AlScN and GaScN films: 0.8% off on 13 values (mark 1%); the changes are 31% off; 9 of 9 go the right way. This met our marks.", "The ratio c/a, against AlScN, AlBN, GaScN and ZnMgO films: 0.9% off on 20 values (mark 1.5%); the changes are 33% off; 12 of 12 go the right way. This met our marks.", "The HSE06 gap, against AlScN, AlBN, AlYN and ZnMgO films: 12% off on 13 values (mark 10%); the changes are 39% off; 7 of 8 go the right way. This missed our marks.", "The dopant's share past which rock salt is lower than wurtzite, against where it first appears in films: 33% off on 4 values (mark 25%). This missed our marks. It's 49% against 35 to 40% in AlScN, 37% against 58% in ZnMgO, and 19% against 30% in AlCrN.", "Other dopants weren't checked, nor the effects of vacancies or strain.", "VASP's r²SCAN+rVV10 differs by 1% on 7 energies (of 339 meV per formula unit on average).", "In undoped crystals, on 33 energies (of 350 meV per formula unit on average), the differences from the RPA are 3% for r²SCAN+rVV10, 5% for r²SCAN, 9% for PBEsol, 6% for LDA and 4% for HSE06.", "A doped cell's stress-free phases are searched twice, the second time harder. So a lower form may remain.", "Another quasi-random arrangement of the dopants changed 36 energies between phases by 5% on average, and 27 meV per formula unit at most."], "energy_over_the_wurtzite_phase_meV_per_formula_unit": {"layered hexagonal (held flat)": {"r²SCAN+rVV10": 384.0, "r²SCAN": 390.5, "PBEsol": 355.4, "LDA": 368.2, "HSE06": 387.1, "methods_agree_on_the_sign": "yes"}, "zinc blende": {"r²SCAN+rVV10": 28.7, "r²SCAN": 29.3, "PBEsol": 25.9, "LDA": 24.9, "HSE06": 34.3, "methods_agree_on_the_sign": "yes"}}, "lowest_of_these": {"r²SCAN+rVV10": "wurtzite", "r²SCAN": "wurtzite", "PBEsol": "wurtzite", "LDA": "wurtzite", "HSE06": "wurtzite"}, "changes": {"from": "GaN, stress-free", "the layered hexagonal (held flat) phase's energy over the wurtzite phase's, in meV per formula unit": {"r²SCAN+rVV10": -106.2, "r²SCAN": -104.9, "PBEsol": -112.7, "LDA": -118.8, "HSE06": -102.6, "methods_agree_on_the_sign": "yes"}, "the zinc blende phase's energy over the wurtzite phase's, in meV per formula unit": {"r²SCAN+rVV10": 15.0, "r²SCAN": 15.3, "PBEsol": 14.3, "LDA": 14.1, "HSE06": 15.4, "methods_agree_on_the_sign": "yes"}, "the wurtzite phase's gap, in eV": {"r²SCAN+rVV10": -0.62, "r²SCAN": -0.61, "PBEsol": -0.56, "LDA": -0.62, "HSE06": -0.62, "methods_agree_on_the_sign": "yes"}, "the wurtzite phase's last filled and first empty levels, in eV": {"HSE06": [0.15, -0.47]}}, "phases": {"wurtzite": {"search": "PET-MAD relaxed 51 starts, of which 51 kept this phase, and r²SCAN+rVV10 refined 2.", "r²SCAN+rVV10": {"a_A": 3.277, "c_A": 5.257, "c_over_a": 1.604, "mean_u": 0.3811, "least_and_most_buckling_of_a_column_A": [0.29, 0.74], "volume_per_cation_site_A3": 24.44, "by_element": {"Ga": {"coordination": 3.9, "bond_A": 1.956, "bader_charge_e": 1.64}, "Sr": {"coordination": 4.0, "bond_A": 2.393, "bader_charge_e": 1.45}, "Hf": {"coordination": 4.1, "bond_A": 2.064, "bader_charge_e": 2.35}, "N": {"coordination": 3.7, "bond_A": 1.968, "bader_charge_e": -1.68}}}, "r²SCAN": {"a_A": 3.285, "c_A": 5.27}, "PBEsol": {"a_A": 3.28, "c_A": 5.262}, "LDA": {"a_A": 3.25, "c_A": 5.214}, "gap_eV": {"r²SCAN+rVV10": 1.75, "r²SCAN": 1.75, "PBEsol": 1.33, "LDA": 1.51, "HSE06": 2.64}}, "layered hexagonal (held flat)": {"r²SCAN+rVV10": {"a_A": 3.417, "c_A": 4.738, "c_over_a": 1.387, "mean_u": 0.5, "least_and_most_buckling_of_a_column_A": [0.0, 0.0], "volume_per_cation_site_A3": 23.95, "by_element": {"Ga": {"coordination": 3.6, "bond_A": 1.964, "bader_charge_e": 1.66}, "Sr": {"coordination": 4.7, "bond_A": 2.37, "bader_charge_e": 1.41}, "Hf": {"coordination": 4.7, "bond_A": 2.104, "bader_charge_e": 2.39}, "N": {"coordination": 3.5, "bond_A": 1.981, "bader_charge_e": -1.7}}}, "r²SCAN": {"a_A": 3.418, "c_A": 4.781}, "PBEsol": {"a_A": 3.425, "c_A": 4.727}, "LDA": {"a_A": 3.394, "c_A": 4.679}, "gap_eV": {"r²SCAN+rVV10": 1.46, "r²SCAN": 1.45, "PBEsol": 1.07, "LDA": 1.28, "HSE06": 2.22}, "last_filled_and_first_empty_levels'_shifts_from_the_wurtzite_phase_eV": {"HSE06": [0.31, -0.11]}}, "rock salt": {"search": "PET-MAD relaxed 27 starts, of which 0 kept this phase, and r²SCAN+rVV10 refined 2.", "not_found": "In r²SCAN+rVV10 it distorted past our own limit of 0.40 Å rms. It ended 0.56 Å rms from that lattice's sites. That end lies at +571.6 meV per formula unit from the wurtzite phase."}, "zinc blende": {"search": "PET-MAD relaxed 51 starts, of which 51 kept this phase, and r²SCAN+rVV10 refined 2.", "r²SCAN+rVV10": {"a_A": 4.605, "volume_per_cation_site_A3": 24.41, "by_element": {"Ga": {"coordination": 4.0, "bond_A": 1.958, "bader_charge_e": 1.63}, "Hf": {"coordination": 4.0, "bond_A": 2.055, "bader_charge_e": 2.32}, "Sr": {"coordination": 3.9, "bond_A": 2.399, "bader_charge_e": 1.44}, "N": {"coordination": 3.7, "bond_A": 1.968, "bader_charge_e": -1.67}}}, "r²SCAN": {"a_A": 4.616}, "PBEsol": {"a_A": 4.61}, "LDA": {"a_A": 4.567}, "gap_eV": {"r²SCAN+rVV10": 1.62, "r²SCAN": 1.62, "PBEsol": 1.19, "LDA": 1.38, "HSE06": 2.5}, "last_filled_and_first_empty_levels'_shifts_from_the_wurtzite_phase_eV": {"HSE06": [0.03, -0.11]}}}, "r²SCAN+rVV10_structure_of_the_wurtzite_phase": {"cell_A": [[9.83, 0.0, 0.0], [0.0, 11.351, 0.0], [0.0, 0.0, 10.513]], "fractional_positions": {"Ga": "0.9997 0.9992 0.9995; 0.1630 0.2465 0.9949; 0.0000 0.1629 0.2485; 0.1581 0.4054 0.2513; 0.9973 0.9986 0.5019; 0.1592 0.2542 0.5004; 0.9960 0.1657 0.7479; 0.1628 0.4086 0.7459; 0.0070 0.5022 0.9946; 0.1561 0.7558 0.0077; 0.9992 0.6705 0.2570; 0.1582 0.9242 0.2518; 0.9944 0.5021 0.5079; 0.1562 0.7556 0.5010; 0.9984 0.6680 0.7480; 0.1573 0.9172 0.7554; 0.3286 0.9954 0.9981; 0.4994 0.2564 0.0045; 0.3305 0.1746 0.2427; 0.5055 0.4043 0.2522; 0.5046 0.2484 0.4931; 0.3304 0.1551 0.7541; 0.3264 0.4913 0.0208; 0.5006 0.7484 0.0045; 0.5060 0.9274 0.2576; 0.5083 0.7527 0.5029; 0.4966 0.9128 0.7500; 0.8314 0.2556 0.9897; 0.6696 0.1605 0.2560; 0.6727 0.9960 0.5057; 0.8358 0.2469 0.5018; 0.6662 0.1646 0.7385; 0.8391 0.4195 0.7516; 0.6656 0.5018 0.9986; 0.8430 0.7494 0.9952; 0.8367 0.9228 0.2579; 0.6789 0.5024 0.5066; 0.8381 0.7529 0.5064; 0.6768 0.6726 0.7480; 0.8426 0.9138 0.7483", "Sr": "0.3341 0.0177 0.4967; 0.5067 0.3979 0.7514; 0.3298 0.6643 0.7687; 0.6648 0.0085 0.9835", "Hf": "0.3271 0.6718 0.2296; 0.3287 0.4908 0.4755; 0.8396 0.4133 0.2459; 0.6727 0.6732 0.2502", "N": "0.9963 0.0035 0.1868; 0.1590 0.2480 0.1810; 0.9993 0.1647 0.4367; 0.1395 0.4140 0.4334; 0.9986 0.0052 0.6878; 0.1631 0.2430 0.6895; 0.9951 0.1665 0.9363; 0.1687 0.4140 0.9392; 0.0087 0.5063 0.1845; 0.1503 0.7602 0.1940; 0.9948 0.6624 0.4409; 0.1401 0.9081 0.4294; 0.0027 0.4992 0.6937; 0.1407 0.7632 0.6814; 0.0058 0.6633 0.9377; 0.1621 0.9164 0.9467; 0.3324 0.0033 0.1954; 0.5072 0.2436 0.1901; 0.3292 0.2205 0.4169; 0.5237 0.4161 0.4407; 0.3252 0.9911 0.7192; 0.4927 0.2043 0.6658; 0.3344 0.1679 0.9441; 0.4938 0.4251 0.9783; 0.3306 0.4860 0.2186; 0.5050 0.7627 0.1931; 0.3325 0.6747 0.4352; 0.5263 0.9058 0.4358; 0.3079 0.4809 0.6582; 0.5255 0.7573 0.6816; 0.3260 0.6608 0.0088; 0.4698 0.8949 0.9325; 0.6725 0.0003 0.2089; 0.8329 0.2430 0.1830; 0.6726 0.1646 0.4413; 0.8364 0.4139 0.4399; 0.6734 0.9961 0.6987; 0.8340 0.2539 0.6867; 0.6611 0.2119 0.9156; 0.8377 0.4242 0.9445; 0.6659 0.4996 0.1914; 0.8432 0.7564 0.1872; 0.6756 0.6649 0.4417; 0.8359 0.9152 0.4448; 0.6958 0.5146 0.6857; 0.8387 0.7514 0.6901; 0.6686 0.6677 0.9450; 0.8623 0.9017 0.9289"}}, "run_times": ["one phase's search with PET-MAD, and its r²SCAN+rVV10 relaxations in our DFT code, 6 runs (96 atoms): 106 to 550 s each on 8 vCPUs (AMD EPYC 9755, Intel Xeon).", "one route's r²SCAN+rVV10 relaxations and elastic bands in our DFT code, with starts and steps from PET-MAD (96 atoms): 1,080 s on 8 vCPUs (AMD EPYC 9755).", "r²SCAN+rVV10 single points in our DFT code, with a search for lower electronic states and Bader charges (96 atoms): 1,004 s on 8 vCPUs (AMD EPYC 9755).", "the phases, bands and saddle relaxed again in r²SCAN, in our DFT code, with steps from PET-MAD (96 atoms): 761 s on 8 vCPUs (AMD EPYC 9755).", "r²SCAN single points in our DFT code, with a search for lower electronic states (96 atoms): 524 s on 8 vCPUs (AMD EPYC 9755).", "the phases, bands and saddle relaxed again in PBEsol, in our DFT code, with steps from PET-MAD (96 atoms): 585 s on 8 vCPUs (AMD EPYC 9755).", "PBEsol single points in our DFT code, with a search for lower electronic states (96 atoms): 97 s on 8 vCPUs (AMD EPYC 9755).", "the phases, bands and saddle relaxed again in LDA, in our DFT code, with steps from PET-MAD (96 atoms): 525 s on 8 vCPUs (AMD EPYC 9755).", "LDA single points in our DFT code, with a search for lower electronic states (96 atoms): 85 s on 8 vCPUs (AMD EPYC 9755).", "HSE06 single points in our DFT code, with a search for lower electronic states (96 atoms): 43 s on one H100."]}